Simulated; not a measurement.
{"formula": "Li3IrH4", "space_group": "Cmcm", "property": "band gap", "method": {"name": "HSE06, without phonons or spin–orbit coupling, but for the values that name the coupling", "program": "dft", "known_error": "In our tests on nine compounds of Pd, Pt or Ir without moments, none an oxide, fluoride or chloride, HSE06 missed the measured gap by 0.3 eV on average, either way."}, "notes": ["In our tests on eight semiconductors of Ru or Ir, HSE06's gaps were 0.3 eV wider than measured on average, and r²SCAN's were the nearer in six.", "HSE06's band edges were sought on its k-mesh, at points where the ground state's bands lie at or near their edges, and where its own levels pointed to a narrower gap. So a place that symmetry doesn't fix is usually taken from those bands, and is only rough.", "The change that spin–orbit coupling makes to the gap is from HSE06 made self-consistent with it.", "Coordinates of k are in the reciprocal axes of the conventional cell.", "The remaining notes are on the crystal's structure and ground state.", "The ground state's two gaps alone don't show whether spin–orbit coupling has inverted the bands."], "values": {"band_gap_eV": 0.65, "gap_type": "indirect", "valence_top_at": "near k = (0.5, 0.11, 0)", "conduction_bottom_at": "near k = (0.53, 0, 0)", "least_direct_gap_eV": 0.71, "least_direct_gap_at": "near k = (0.53, 0, 0)", "band_gap_with_spin_orbit_eV": 0.49, "least_direct_gap_with_spin_orbit_eV": 0.56}, "structure": {"cell": {"a": 3.809, "b": 8.893, "c": 8.71}, "sites": [["Li", "4c", 0, 0.0145, 0.25], ["Li", "8f", 0, 0.3311, 0.0739], ["Ir", "4c", 0, 0.7062, 0.25], ["H", "8f", 0, 0.1636, 0.6115], ["H", "8f", 0, 0.4323, 0.6212]], "relaxed_in": "r²SCAN", "starting_structure": "a guess, made by putting other elements into another crystal's structure, and relaxing or resizing it with learned potentials"}, "ground_state": {"method": "r²SCAN", "program": "dft", "energy_above_hull_meV_per_atom": 10, "band_gap_eV": 0.35, "band_gap_with_spin_orbit_eV": 0.22, "magnetic_order": "none"}, "notes_on_the_results": {"notes": ["At their nearest, the two edges' k-points lie 0.10 Å⁻¹ apart."]}, "run_times": {"this_property": ["HSE06 single point with band energies (16 atoms, 108 k-points, bands at 6 k-points): 16 s on 16 vCPUs (Intel Xeon).", "HSE06 single point (16 atoms, 108 k-points): 10 s on 16 vCPUs (Intel Xeon).", "HSE06+SOC single point with band energies, 3 runs (16 atoms, 108 k-points): from 98 s (bands at 10 k-points) to 2.1 min (bands at 3 k-points) on 16 vCPUs (Intel Xeon), summing to 5.6 min.", "Together these used 97 vCPU-minutes."]}}